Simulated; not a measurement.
{"formula": "Fe2ScSnO6", "space_group": "P1", "property": "refractive index and optical absorption", "method": {"name": "r²SCAN+U by independent particles, moved to HSE06's gap, without excitons, local fields, phonons or spin–orbit coupling", "program": "dft", "known_error": "We have no test on magnets, and in our tests on 54 other crystals with direct gaps over 1.2 eV, it missed the refractive index measured below the gap by 3% on average."}, "notes": ["In a magnet one shift for all transitions is crude, and those within an ion's own shell, which colour many such crystals, are missing.", "The onsets share the error of HSE06's gap. In our tests on 44 magnetic insulators of 3d metals, HSE06 missed the measured gap, mostly an edge of absorption, by 0.7 eV on average, and was usually too wide.", "Coordinates of k are in the reciprocal axes of the conventional cell.", "The remaining notes are on the crystal's structure and ground state.", "In our tests on oxides, the gap in r²SCAN with a U missed measured ones by 0.5 eV on average, and was about as often too wide as too narrow.", "r²SCAN+U can choose the wrong magnetic order, or give one to a crystal that really has none."], "caution": "The crystal's structure or ground state is in some doubt; see the notes after the results.", "values": {"refractive_index_at_long_wavelengths": 2.12, "electronic_permittivity": 4.49, "refractive_index_at_589_nm": 2.21, "refractive_index_at_589_nm_by_polarisation": {"nearly perpendicular to the ab plane": 2.17, "at 35° from b": 2.23, "at 7° from a": 2.23}, "birefringence_at_long_wavelengths": 0.05, "birefringence_at_589_nm": 0.057, "abbe_number": null, "onset_of_direct_absorption_at_1_per_μm_eV": 3.17, "onset_above_band_gap_eV": 1.44, "onset_of_direct_absorption_at_10_per_μm_eV": 3.35, "direct_absorption_at_589_nm_per_μm": 0, "efficiency_of_an_ideal_solar_cell_0.5_μm_thick_by_direct_absorption_percent": 1.7}, "structure": {"cell": {"a": 5.236, "b": 5.253, "c": 5.597, "alpha": 117.18, "beta": 90.78, "gamma": 119.86}, "sites": [["Fe", "1a", 0, 0, 0], ["Fe", "1a", 0.4889, 0.9829, 0.4843], ["Sc", "1a", 0.2787, 0.5619, 0.8598], ["Sn", "1a", 0.7847, 0.5761, 0.3728], ["O", "1a", 0.0842, 0.4936, 0.1807], ["O", "1a", 0.1957, 0.0732, 0.6611], ["O", "1a", 0.3928, 0.0835, 0.1739], ["O", "1a", 0.5892, 0.7855, 0.6717], ["O", "1a", 0.675, 0.7722, 0.1816], ["O", "1a", 0.8696, 0.4536, 0.6613]], "relaxed_in": "r²SCAN+U (U = 2.5 eV on Fe)", "starting_structure": "a calculated one from the Alexandria database"}, "ground_state": {"method": "r²SCAN+U", "program": "dft", "energy_above_hull_meV_per_atom": 30, "magnetic_order": "ferrimagnetic"}, "notes_on_the_results": {"notes": ["Every transition is moved up by 0.70 eV, which makes the least direct gap 2.98 eV, as in HSE06. The band gap in HSE06 is 1.73 eV, and without a phonon or the flip of a spin nothing is absorbed between the two.", "The transition across r²SCAN+U's least direct gap, at a point near k = (0, 0, 0.23), is weak: its Kane energy 2|p|²/m is 0.06 eV, as a mean over polarisations. The first transition at that point whose mean Kane energy is 1 eV or more lies 2.35 eV higher.", "Some polarisation reaches 1 per μm at 3.10 eV, and at 3.27 eV all of them do, a spread of 0.18 eV. The first polarisation lies at 54° from a and the last at 28° from c, 90° apart.", "Up to 10 eV, the mean ε₂, smoothed, has peaks of 2.8 at 3.6 eV, 4.4 at 6.7 eV, 4.2 at 7.8 eV and 4.3 at 9.2 eV.", "The mean index rises by 0.0847 from 656 to 486 nm, for an Abbe number of 14.3, which doesn't count, since with the flip of a spin the crystal could absorb some of that light across its band gap.", "Sunlight (AM1.5G) offers 21.6 mA/cm² above the band gap of 1.73 eV, of which a film 500 nm thick on a mirror, with no reflection at its front, absorbs 1.3 by direct transitions. With only the radiative loss of a perfect absorber with that gap, a film's efficiency would be 1.7%.", "The remaining notes are on the crystal's structure and ground state.", "The lowest calculated mixture of competing phases rests on the fitted energy of Fe, with which that metal's compounds are usually off by 0.1 eV for each of its atoms, and seldom by over 0.3. Alloys and other metal-rich compounds of Fe are left out in r²SCAN+U, and one of them might lower the mixture."]}, "run_times": {"this_property": ["HSE06 single point with band energies (10 atoms, 4×4×4 k-mesh, bands at 4 k-points, spin-polarised): 55 s on 16 vCPUs (AMD EPYC).", "r²SCAN+U single point with independent-particle optics, 2 runs (10 atoms, 7×7×7 k-mesh, spin-polarised): 92 s (1 k-point for the optics, 30 empty bands) and 8.4 min (42 empty bands) on 16 vCPUs (AMD EPYC).", "Together these used 2.9 vCPU-hours."]}}